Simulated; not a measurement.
{"formula": "Ca2BiVO6", "space_group": "Cmc2_1", "property": "point defect", "of": {"defect": "Li on Ca's site"}, "method": {"name": "HSE06 supercell at one k-point, with the atoms held where r²SCAN left them after a search in PBEsol, and corrected for its size", "program": "VASP 6.6.1, with our DFT code for the band gap and the permittivities, and pydefect 0.10.1 for the correction", "known_error": "Only two deep acceptors' levels were checked, which were 0.06 and 0.13 eV deeper than measured."}, "notes": ["Charges from +1 to −1 were calculated, in a supercell of 80 atoms whose images lie 10.5 Å apart. There, at one mean-value k-point, away from Γ, VASP relaxed ten defect structures with PBEsol, and then, with r²SCAN, the best at each charge that the defect held. A relaxation stops, often at its first step in the second functional, once it is predicted to gain under 4 meV more in the first or 8 meV in the second, and that gain is counted. One that runs out of steps may have up to 50 meV left. The size correction (after Kumagai and Oba) uses a static permittivity of 9.9 to 15.7 by axis.", "This Li has no valence electron left to give once the defect's charge is −1, so at +1 the further holes are on the host's atoms. Only the nearest neighbours are listed, so longer bonds may be left out.", "In such a compound of Bi and V, HSE06's gap may be too wide as well as too narrow, and the levels' depths err with it."], "caution": "Some of these results are doubtful; see the notes after them.", "structure": {"cell": {"a": 8.877, "b": 11.937, "c": 5.545}, "sites": [["Ca", "8b", 0.1965, 0.1064, 0], ["Bi", "4a", 0, 0.4099, 0.0139], ["V", "4a", 0, 0.1836, 0.4523], ["O", "4a", 0, 0.0534, 0.3216], ["O", "4a", 0, 0.1825, 0.7621], ["O", "8b", 0.1525, 0.496, 0.7532], ["O", "8b", 0.1559, 0.2475, 0.3343]], "relaxed_in": "r²SCAN", "starting_structure": "a calculated one from the Materials Project"}, "values": {"host_band_gap_eV": 4.2, "stable_charges": null, "transition_levels": [{"charges": "+1/-1", "above_valence_band_eV": null, "below_conduction_band_eV": null}]}, "ground_state": {"method": "r²SCAN", "program": "our DFT code", "energy_above_hull_meV_per_atom": 0, "magnetic_order": "none"}, "notes_on_the_results": {"notes": ["VASP then ran HSE06 on two of the defect's structures and on the perfect cell, with the atoms held. Those are the states that were stable in r²SCAN or might become so, and the hybrid hasn't tested any other charge. The valence-band top is the perfect cell's highest level, moved by r²SCAN's step from its k-point to the true top, and the gap of 4.2 eV is HSE06's by our DFT code. These values leave out spin–orbit coupling, which hardly changes the ground state's gap.", "As the Fermi level rises through the gap, the defect's charge seems to go from +1 to −1. (+1/−1) isn't settled: at a charge of 0, the search for a trapped hole found only one that has at most a quarter of its orbital on any one atom, and whose depth this method can't give. Such a carrier can still be a small polaron that one atom shares with its neighbours. By r²SCAN or r²SCAN+rVV10, with the self-interaction taken out, most that we examined had over two thirds of their orbital on seven atoms. Whatever that state's energy, the charges +1 and −1 cross 0.65 eV above the valence-band top and 3.55 eV below the conduction-band bottom, so the acceptor level is at least that deep. The charge of +1 may not be stable at all, since the state at a charge of 0 may lie lower.", "Counting from the valence-band top, the study from r²SCAN's energies, in the same gap, has (+1/−1) unsettled at 0.53 eV.", "At a charge of −1, it has 3 O at 2.03 to 2.07 Å, where Ca had 7 O at 2.29 to 2.77 Å (of which 4 O are now 2.63 to 3.33 Å away), and lies 0.5 Å off the site. At a charge of +1, it has 5 O at 1.93 to 2.40 Å, where Ca had 7 O at 2.29 to 2.77 Å (of which 2 O are now 3.18 to 3.44 Å away), and lies 0.7 Å off the site, and one O atom has moved 1.3 Å off its site, and two O have formed a bond of 1.49 Å.", "The remaining notes are on the crystal's structure and ground state.", "Without spin–orbit coupling, a wide gap in r²SCAN of an oxide of Bi is typically within about 10% of the measured edge of absorption."]}, "run_times": {"this_property": ["Our DFT code, r²SCAN single point (20 atoms, 36 k-points): 10 s on 4 vCPUs (AMD EPYC 9R45).", "Our DFT code, HSE06 single point with band energies (20 atoms, 36 k-points, bands at 4 k-points): 1.8 min on 16 vCPUs (AMD EPYC).", "Our DFT code, r²SCAN single point with band energies (20 atoms, 64 k-points, bands at 4 k-points): 21 s on 4 vCPUs (Intel Xeon 6975P-C).", "Our DFT code, r²SCAN DFPT Γ-point phonons, permittivity and Born charges with their ground state (20 atoms, 36 k-points, further k-points of its own for the field's response): 6 s on one H100 GPU.", "pydefect, finite-size charge corrections, 22 runs: 2 to 4 s each on 4 vCPUs, summing to 59 s.", "Its runs, timed or not, include those on the perfect crystal, and the semilocal search for the defect's structures."]}}